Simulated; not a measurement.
{"formula": "Li2MgSi", "space_group": "P-43m", "property": "point defect", "of": {"defect": "Li on Mg's site", "site": ["Mg", "3c", 0, 0.5, 0.5]}, "method": {"name": "DD-RSH-CAM supercell at one k-point, with the atoms held where r²SCAN left them after a search in PBEsol, and corrected for its size", "program": "VASP 6.6.1, with our DFT code for the band gap and the permittivities, and pydefect 0.10.1 for the correction"}, "notes": ["Only the nearest neighbours are listed, so longer bonds may be left out.", "A shallow level's depth isn't the hybrid's own, since the model takes its mass and permittivity from the study in r²SCAN.", "The remaining notes are on the crystal's structure and ground state.", "A real form can lie above another if it is made at high pressure or temperature. DFT can also misrank two forms, as r²SCAN puts rutile above anatase, and hcp Co above bcc."], "caution": "Some of these results are doubtful; see the notes after them.", "structure": {"cell": {"a": 6.348}, "sites": [["Li", "1a", 0, 0, 0], ["Li", "3d", 0.5, 0, 0], ["Li", "4e", 0.227, 0.227, 0.227], ["Mg", "1b", 0.5, 0.5, 0.5], ["Mg", "3c", 0, 0.5, 0.5], ["Si", "4e", 0.7526, 0.7526, 0.7526]], "relaxed_in": "r²SCAN", "starting_structure": "a calculated one from the Materials Project"}, "values": {"host_band_gap_eV": 0.44, "stable_charges": [0, -1], "transition_levels": [{"charges": "0/-1", "above_valence_band_eV": 0.0, "below_conduction_band_eV": 0.44, "kind": "shallow acceptor"}]}, "ground_state": {"method": "r²SCAN", "program": "our DFT code", "energy_above_hull_meV_per_atom": 7, "magnetic_order": "none"}, "notes_on_the_results": {"notes": ["Those differ slightly, which adds to the error of any difference between the runs, and can by itself fail a check.", "Charges from +1 to −1 were calculated, in a supercell of 64 atoms whose images lie 11.0 Å apart. There, at one mean-value k-point, away from Γ, VASP relaxed nine defect structures with PBEsol, and then, with r²SCAN, the best at each charge that the defect held. A relaxation stops, often at its first step in the second functional, once it is predicted to gain under 4 meV more in the first or 8 meV in the second, and that gain is counted. One that runs out of steps may have up to 50 meV left. The size correction (after Kumagai and Oba) uses a static permittivity of 25, from our DFT code's perturbation theory with r²SCAN. That functional gives this crystal a direct gap of only 0.46 eV, so the permittivity is a rough one, from a coarse k-mesh that avoids the points of high symmetry. Of two sites it is on the one that is lowest at a charge of −1, by 0.09 eV in PBEsol. Its other charges were started only there, and on another site its levels may differ.", "VASP then ran DD-RSH-CAM on two of the defect's structures and on the perfect cell, with the atoms held. Those are the states that were stable in r²SCAN or might become so, and the hybrid hasn't tested any other charge. The valence-band top is the perfect cell's highest level, moved by r²SCAN's step from its k-point to the true top, and the gap of 0.4 eV is DD-RSH-CAM's by our DFT code. DD-RSH-CAM's share of exact exchange falls from 100% at short range to 7% at long range, which is the inverse of the crystal's electronic permittivity, and is half way between at 0.4 Å.", "As the Fermi level rises through the gap, the defect's charge goes from 0 to −1. (0/−1) is shallow: no deeper state of its hole was found, and a hydrogen-like model with a calculated band mass of 0.27 free-electron masses binds it by under 0.01 eV. No positive state was found to be stable in the gap.", "Counting from the valence-band top, the study from r²SCAN's energies, in HSE06's gap of 0.5 eV, has (0/−1) shallow, under 0.01 eV from the valence-band top by a hydrogen-like model.", "At a charge of −1, it has 8 Li at 2.62 to 3.20 Å, 4 Si at 2.75 Å and 2 Mg at 3.17 Å, where Mg had 4 Si at 2.76 Å, 8 Li at 2.84 to 3.17 Å and 2 Mg at 3.17 Å.", "In DD-RSH-CAM some of the charge is in a band at a charge of 0, so that state is left out.", "These further numbers aren't settled. A state at a charge of 0 isn't counted, since some of the charge is in a band. If it is counted, then by DD-RSH-CAM's own states, at 0 and −1, (0/−1) lies 0.28 eV inside the valence band. The energy of so spread a hole depends on the cell. At its one k-point, the perfect crystal's highest filled level lies 0.56 eV below the valence-band top, and the hole gains up to 0.14 eV by exchange with itself.", "The remaining notes are on the crystal's structure and ground state.", "The crystal lies 7 meV per atom above another structure of this formula, one from our own calculations in space group P6_3mc.", "In r²SCAN, a gap as narrow as this crystal's is often half the real one, or less."], "on_the_method": {"known_error": "This sort of defect wasn't checked systematically, but donors' levels deeper than 0.1 eV were 0.4 eV from measured ones on average, and anion vacancies' 0.2 eV."}}, "run_times": {"this_property": ["Our DFT code, r²SCAN DFPT permittivity and Born charges with their ground state (16 atoms, 256 k-points, 18×18×18 k-mesh for the density and further k-points of its own for the field's response): 50 s on 16 vCPUs (AMD EPYC).", "Our DFT code, RPA@r²SCAN dielectric matrix at one q-point with its ground state (16 atoms, 4 k-points, 1,067 empty bands, 150 eV screening cutoff): 22 s on 16 vCPUs (AMD EPYC).", "Our DFT code, DD-RSH-CAM single point (16 atoms, 54 k-points): 25 s on 16 vCPUs (AMD EPYC).", "Our DFT code, DD-RSH-CAM's screened stand-in single point with band energies (16 atoms, 54 k-points, bands at 2 k-points): 50 s on 16 vCPUs (AMD EPYC).", "Our DFT code, r²SCAN single point (16 atoms, 54 k-points): 8 s on 4 vCPUs (AMD EPYC).", "Our DFT code, HSE06 single point with band energies (16 atoms, 54 k-points, bands at 2 k-points): 37 s on 16 vCPUs (AMD EPYC).", "Our DFT code, r²SCAN single point with band energies (16 atoms, 5×5×5 k-mesh, bands at 4 k-points): 8 s on 4 vCPUs (AMD EPYC).", "Our DFT code, r²SCAN DFPT permittivity and Born charges with their ground state (16 atoms, 32 k-points): 2.0 min on 4 vCPUs (AMD EPYC).", "Our DFT code, r²SCAN DFPT Γ-point phonons with their ground state (16 atoms, 32 k-points): 2.8 min on 16 vCPUs (AMD EPYC).", "pydefect, finite-size charge corrections, 9 runs: 2 to 3 s each on 4 vCPUs (AMD EPYC), summing to 21 s.", "Its runs, timed or not, include those on the perfect crystal, and the semilocal search for the defect's structures."]}}